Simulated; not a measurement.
{"formula": "CsRb2HgF6", "space_group": "P2_1/c", "property": "refractive index and optical absorption", "method": {"name": "r²SCAN by independent particles, moved to HSE06's gap, without excitons, local fields, phonons or spin–orbit coupling", "program": "dft", "known_error": "We have no test on magnets, and in our tests on 54 other crystals with direct gaps over 1.2 eV, it missed the refractive index measured below the gap by 3% on average."}, "notes": ["The onsets share the error of HSE06's gap. We have no test on such magnets, and in our tests on 44 magnetic insulators of 3d metals HSE06 missed the measured gap by 0.7 eV on average.", "The remaining notes are on the crystal's structure and ground state.", "r²SCAN can choose the wrong magnetic order, or give one to a crystal that really has none."], "caution": "Some of these results are doubtful; see the notes after them.", "values": {"refractive_index_at_long_wavelengths": 1.6, "electronic_permittivity": 2.56, "refractive_index_at_589_nm": 1.71, "refractive_index_at_589_nm_by_polarisation": {"at 54° from c": 1.66, "along b": 1.71, "at 20° from a": 1.77}, "birefringence_at_long_wavelengths": 0.067, "birefringence_at_589_nm": 0.105, "abbe_number": null, "onset_of_direct_absorption_at_1_per_μm_eV": 1.61, "onset_above_band_gap_eV": 0.01, "onset_of_direct_absorption_at_10_per_μm_eV": 2.22, "direct_absorption_at_589_nm_per_μm": 0, "efficiency_of_an_ideal_solar_cell_0.5_μm_thick_by_direct_absorption_percent": 13.6}, "structure": {"cell": {"a": 6.641, "b": 7.094, "c": 11.142, "beta": 124.04}, "sites": [["Cs", "2a", 0, 0, 0], ["Rb", "4e", 0.2141, 0.0458, 0.7375], ["Hg", "2d", 0.5, 0, 0.5], ["F", "4e", 0.2132, 0.1647, 0.4717], ["F", "4e", 0.2169, 0.7484, 0.3946], ["F", "4e", 0.4211, 0.0888, 0.2982]], "relaxed_in": "r²SCAN", "starting_structure": "a calculated one from the Alexandria database"}, "ground_state": {"method": "r²SCAN", "program": "dft", "energy_above_hull_meV_per_atom": 20, "magnetic_order": "antiferromagnetic", "kind_of_order_is_decided_in_this_method": false}, "notes_on_the_results": {"notes": ["Every transition is moved up by 1.17 eV, which makes the least direct gap 1.59 eV, as in HSE06. That is also its band gap.", "The transition across r²SCAN's least direct gap is forbidden or nearly so: its Kane energy 2|p|²/m is under 0.01 eV. The first transition at that point whose mean Kane energy is 1 eV or more lies 3.04 eV higher.", "Some polarisation reaches 1 per μm at 1.59 eV, and at 1.79 eV all of them do, a spread of 0.20 eV. The first polarisation lies at 6° from a and the last nearly perpendicular to the ab plane, 85° apart. In between, the strongest absorption falls back to 0.02 per μm, at 1.73 eV.", "Up to 9 eV, the mean ε₂, smoothed by 0.1 eV, has 6 peaks, of which the lowest in energy and the most prominent are 0.34 at 1.8 eV, 2.0 at 3.9 eV, 5.6 at 4.7 eV and 0.87 at 7.6 eV.", "The mean index rises by 0.1442 from 656 to 486 nm, for an Abbe number of 5.0, which doesn't count, since the crystal absorbs at or near those wavelengths.", "Sunlight (AM1.5G) offers 25.8 mA/cm² above the band gap of 1.59 eV, of which a film 500 nm thick on a mirror, with no reflection at its front, absorbs 11.7. With only the radiative loss of a perfect absorber with that gap, a film's efficiency would be 13.6%. That is as uncertain as the absorption near the edge.", "The shift exceeds the gap that it corrects, so the strength of the absorption near the edge is uncertain. Where that absorption is strong, the index is uncertain too, even at long wavelengths. In a magnet one shift for all transitions is crude, and those within an ion's own shell, which colour many such crystals, are missing. If p, d or f levels of Hg form a band edge, spin–orbit coupling mixes them, which can brighten a weak or forbidden transition, though not one that parity forbids, and can shrink the spread between polarisations.", "The remaining notes are on the crystal's structure and ground state.", "The magnetic order is undecided, since the lowest states are too close to rank with confidence.", "The gap depends on the order: in r²SCAN and on the same k-points, another state, with a net moment of 1.0 μB per formula unit, has a gap that is 0.13 eV narrower.", "The ground state's band edges weren't searched for again with spin–orbit coupling, so its gap with that may be too wide.", "In r²SCAN, a gap as narrow as this crystal's is often half the real one, or less."]}, "run_times": {"this_property": ["HSE06 single point with band energies (40 atoms, 9 k-points, bands at 7 k-points, spin-polarised): 2.0 min on 32 vCPUs (Intel Xeon).", "r²SCAN single point with independent-particle optics (40 atoms, 48 k-points, 12-point k-mesh for the optics, 341 bands, k·p interpolation between the k-points, spin-polarised): 3.8 min on 16 vCPUs (Intel Xeon).", "r²SCAN single point with independent-particle optics (40 atoms, 48 k-points, 1 k-point for the optics, 49 empty bands, spin-polarised): 3.0 min on 16 vCPUs (Intel Xeon).", "Together these used 2.9 vCPU-hours."]}}